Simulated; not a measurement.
{"formula": "Pd5GaBi", "space_group": "P4/mmm", "property": "band gap", "method": {"name": "HSE06, without phonons or spin–orbit coupling, but for the values that name the coupling", "program": "dft", "known_error": "In our tests HSE06 closed several narrow gaps, of up to 0.3 eV, and an optical one of 0.75 eV. A zero can also be false where the real crystal has a lower symmetry."}, "values": {"band_gap_eV": 0.0, "band_gap_with_spin_orbit_eV": 0.0}, "structure": {"cell": {"a": 3.983, "c": 7.561}, "sites": [["Pd", "1a", 0, 0, 0], ["Pd", "4i", 0, 0.5, 0.2446], ["Ga", "1c", 0.5, 0.5, 0], ["Bi", "1b", 0, 0, 0.5]], "relaxed_in": "r²SCAN", "starting_structure": "a guess, made by putting other elements into another crystal's structure, and relaxing or resizing it with learned potentials"}, "ground_state": {"method": "r²SCAN", "program": "dft", "energy_above_hull_meV_per_atom": 33, "band_gap_eV": 0.0, "band_gap_with_spin_orbit_eV": 0.0, "magnetic_order": "none"}, "notes_on_the_results": {"notes": ["When HSE06 is made self-consistent with spin–orbit coupling, there is still no gap."]}, "run_times": {"this_property": ["HSE06 single point with band energies (7 atoms, 128 k-points, bands at 5 k-points): 22 s on 16 vCPUs (AMD EPYC).", "r²SCAN+SOC single point with band energies (7 atoms, 216 k-points, with a search for the band edges over many further k-points): 11 s on 16 vCPUs (AMD EPYC).", "HSE06+SOC single point with band energies (7 atoms, 128 k-points, bands at 2 k-points): 2.9 min on 16 vCPUs (AMD EPYC).", "Together these used 56 vCPU-minutes."]}}